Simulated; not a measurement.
{"formula": "Li2GeO3", "space_group": "Cmc2_1", "property": "the optical frequencies, with the atoms that move in each", "method": {"name": "lattice dynamics at Γ, starting from the crystal as relaxed in optB86b-vdW", "program": "VASP 6.6.1", "run_in": "optB86b-vdW", "as_run": ["VASP calculated the vibrations at Γ from displacements in optB86b-vdW, for the relaxed crystal."], "in_general": "The harmonic frequencies at the zone centre of the primitive cell are calculated in the ground state's own method and magnetic order, for a metal or an insulator. They leave out the longitudinal shift, anharmonicity and the rest of the zone, so they can't show that a crystal is stable. Against 15 or more crystals' measurements, r²SCAN's and HSE06's highest frequency was typically 2 or 3% off, more if soft. Our DFT code gives the force constants, or VASP the forces on displaced atoms, from which our own scripts take them. The scripts impose the crystal's symmetry and the acoustic sum rule, and find the modes."}, "notes": ["VASP calculated the vibrations at Γ from displacements in optB86b-vdW, for the relaxed crystal."], "values": {"lowest_optical_vibration_at_Γ_in_cm⁻¹": 150, "highest_vibration_at_Γ_without_the_longitudinal_shift_in_cm⁻¹": 782}, "structure": {"cell": {"a": 9.628, "b": 5.475, "c": 4.884}, "sites": [["Li", "8b", 0.1747, 0.1587, 0], ["Ge", "4a", 0, 0.3207, 0.4915], ["O", "4a", 0, 0.3627, 0.8648], ["O", "8b", 0.154, 0.1812, 0.3973]], "relaxed_in": "optB86b-vdW", "starting_structure": "a measured one from the Crystallography Open Database"}, "notes_on_the_results": {"notes": ["Optical vibrations at Γ in cm⁻¹, each with the element that has the largest share of its kinetic energy: 150 (62% Ge), 165 (53% Ge), 243 (90% O), 243 (73% Ge), 252 (88% O), 257 (41% O), 276 (55% O), 285 (63% O), 293 (77% O), 311 (62% O), 343 (69% Li), 364 (68% Li), 370 (66% Li), 372 (54% Li), 381 (60% O), 387 (62% O), 389 (67% O), 433 (74% Li), 450 (76% Li), 456 (83% Li), 473 (79% O), 486 (82% Li), 495 (91% Li), 497 (92% Li), 499 (74% Li), 500 (80% Li), 540 (80% O), 636 (94% O), 677 (89% O), 762 (96% O), 780 (91% O), 782 (79% O), 782 (79% O). In a polar crystal these are the transverse frequencies.", "Each element's frequency in cm⁻¹, if one of its atoms moved in every primitive cell, all in step, with the other atoms held, as a root mean square over sites and directions: Li 419, Ge 347 and O 494. The root mean square of all the frequencies at Γ, with the three acoustic ones as zero, is 448 cm⁻¹."]}, "run_times": {"this_calculation": ["VASP, optB86b-vdW forces in one displaced cell for Γ phonons, 20 runs (12 atoms, 72 k-points): 53 s to 2.9 min each on 16 vCPUs, summing to 41 min."]}}